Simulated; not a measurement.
{"formula": "BaGa4", "space_group": "I4/mmm", "property": "Seebeck coefficient against doping and temperature", "of": {"carriers": "holes"}, "method": {"name": "Boltzmann equation at a constant relaxation time, on HSE06's bands with spin–orbit coupling, as our own script fitted them to its levels and r²SCAN's", "program": "The DFT code and BoltzTraP2 26.3.1", "known_error": "In our tests on five undoped semimetals at 300 K, it had the wrong sign in two, and missed the measured coefficients by 8 to 79 μV/K, while it gave another, Fe₂VAl, a false gap of about 1 eV. In later tests with the DFT code on ScAs and WSi₂, whose bands overlap by over 1 eV, it had the right signs, and missed their small coefficients by up to 7 μV/K. Our only test on a doped crystal whose bands overlap by over 0.1 eV in r²SCAN was Cu₃SbSe₄, which is really a semiconductor, and there it missed measured coefficients by up to 370 μV/K."}, "notes": ["Each mass is that of one parabolic band with as many holes and the same conductivity or Seebeck coefficient. Those are of the holes alone, and count the undoped crystal's own among them.", "The values without an axis are for grains of all orientations side by side.", "While one sign of carrier conducts, the coefficient depends on how the relaxation time changes with energy, and not on its length. The second set of values has scattering in proportion to the density of states, which in doped crystals missed measurements by more, nearly always falling short, and sometimes had the wrong sign. Among undoped semimetals it had the measured sign in CoSi, NbP, NbAs, TaAs and ScAs, but on r²SCAN's bands not in Fe₂VAl.", "Doping only moves the Fermi level in the static crystal's bands, which is crude at 10²¹ per cm³. Phonon drag and polarons are left out, and whether the crystal can be so doped or so heated isn't calculated."], "caution": "Some of these results are doubtful; see the notes after them.", "structure": {"cell": {"a": 4.574, "c": 10.685}, "sites": [["Ba", "2a", 0, 0, 0], ["Ga", "4d", 0, 0.5, 0.25], ["Ga", "4e", 0, 0, 0.378]], "relaxed_in": "r²SCAN", "starting_structure": "a measured one from the Crystallography Open Database"}, "values": {"seebeck_coefficient_microvolt_per_K": null}, "ground_state": {"method": "r²SCAN", "program": "dft", "energy_above_hull_meV_per_atom": 0, "magnetic_order": "none"}, "notes_on_the_results": {"notes": ["The fit to HSE06's levels misses by more than our check allows. The interpolation misses further points by about 20 meV, which is more than our check allows. So the figures are only a guide, and aren't counted as this crystal's values.", "The bands are r²SCAN's, corrected by a fit to HSE06's own levels at 76 k-points. Near the edges the fit misses a point that is left out of it by about 31 meV, on average.", "The bands have an overlap of 1.40 eV, against an overlap of 1.41 eV in r²SCAN with spin–orbit coupling. A narrow gap or an overlap can change much with the method, and these results with it.", "Within 0.3 eV of their top, the valence bands have maxima at a point near k = (0.07, 0.07, 0.93) (4 valleys) and at a point near k = (0, 0, 0.62) (2 valleys, 0.02 eV lower). Here k is in the reciprocal axes of the conventional cell. Valleys with a barrier of under 15 meV between them count as one.", "BoltzTraP2 interpolated the bands from 765 k-points that symmetry leaves distinct, and misses further points in and around the overlap by about 20 meV.", "If the real crystal has a gap, even HSE06 may leave it too narrow or closed, since the structure was relaxed without one, which can move the bonds that set it.", "The undoped crystal's own electrons and holes change the coefficient by 10 μV/K or more up to 10²¹ per cm³ at 300 K, up to 10²¹ at 600 K and up to 10²¹ at 900 K, and the second set's often at heavier doping and lower temperature too. Those values, of which some even have their sign reversed, hang on the overlap, and on giving electrons and holes the same relaxation time.", "The undoped values hang on the overlap, and the coefficient above all on the assumption that electrons and holes have the same relaxation time.", "The highest power factor is sought among the dopings of 10¹⁷ to 10²¹ per cm³ that give the coefficient the carriers' own sign, and leave the Fermi level within 0.5 eV of the overlap. At 300 K it is still rising at one of those limits. At 600 and 900 K there is no such doping. At 300 K its coefficient is under 100 μV/K in size, so the carriers' own conduction of heat would leave a poor thermoelectric."]}, "run_times": {"this_property": ["r²SCAN+SOC single point with band energies, 11 runs (5 atoms, 512 k-points): from 8 s (bands at 4 k-points) to 18 s (bands at 135 k-points) on 16 vCPUs (AMD EPYC), summing to 2.6 min.", "Gaussian-process model of a hybrid's correction to the bands, 5 runs: 1 to 2 s each on 4 vCPUs (AMD EPYC), summing to 8 s.", "HSE06+SOC single point with band energies, 4 runs (5 atoms, 75 k-points, light settings): from 4.7 min (bands at 15 k-points) to 6.1 min (bands at 19 k-points) on 16 vCPUs (AMD EPYC), summing to 21 min.", "BoltzTraP2, band interpolation and Boltzmann transport (5 atoms, 7 bands, 765 irreducible k-points): 34 s on 4 vCPUs (AMD EPYC).", "BoltzTraP2, band interpolation and search for valleys (5 atoms, 7 bands, 765 irreducible k-points): 30 s on 4 vCPUs (AMD EPYC).", "Together these used 6.5 vCPU-hours."]}}